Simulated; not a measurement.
{"formula": "Tl2BaMo2O8", "space_group": "R-3m", "property": "relaxed structure and formation energy", "method": {"name": "r²SCAN", "program": "our DFT code", "known_error": "On oxides and halides in our tests, it missed measured formation enthalpies by 0.07 eV per atom and volumes by 1% on average. Its competing phases and elements may have used any of our builds. Put on one zero, their energies agreed within 0.13 meV per atom in nine of ten, but about one magnetic run in fifty ended in another state."}, "notes": ["The values with spin–orbit coupling rest on a further run, with no atom moved. All the others leave it out. In our tests on six compounds, our DFT code and VASP differed by 0.01 eV per atom on average in the coupling's effect on the formation energy.", "The hull is built from a list of measured and predicted phases of these elements, in the same method. Most of those were relaxed by a learned potential and then loosely by DFT, which in a few left the potential's cell as it was.", "In our tests the cohesive energies of 22 transition metals missed by 0.4 eV per atom on average, and a compound carries its elements' errors in proportion.", "Without spin–orbit coupling, which lowers free atoms of Tl, Pb, Bi and Po, the cohesive energy is too high.", "A label such as O1 counts that element's sites, in the structure's order.", "The formation energy is relative to hcp Tl, bcc Ba, bcc Mo and O₂ molecules.", "Our list of phases has no other structure of this formula, so none was compared.", "In a wide-gap oxide of Ti, V, Nb, Ta, Mo or W, the gap in r²SCAN is typically 0 to 15% below the measured edge of absorption, by our tests."], "caution": "Some of these results are doubtful; see the notes after them.", "values": {"formation_energy_eV_per_atom": -2.165, "energy_above_hull_meV_per_atom": 12, "cohesive_energy_eV_per_atom": 5.26, "band_gap_eV": 3.94, "gap_is_direct": false, "least_direct_gap_eV": 3.99, "density_g_per_cm3": 6.15, "volume_Å3_per_atom": 17.98, "magnetic_order": "none", "formation_energy_with_spin_orbit_eV_per_atom": -2.135, "band_gap_with_spin_orbit_eV": 3.86, "least_direct_gap_with_spin_orbit_eV": 3.86, "dimensions_of_bonding": 3, "is_polar": false, "nearest_neighbours_Å": {"Mo–O": 1.76, "Ba–O": 2.76, "Tl–O": 2.81}, "neighbours": {"Tl": "10 O (1 at 2.81, 3 at 2.87 and 6 at 3.19 Å)", "Ba": "12 O (6 at 2.76 and 6 at 3.51 Å) [distorted BaO₁₂ icosahedron]", "Mo": "4 O (1 at 1.76 and 3 at 1.77 Å) [MoO₄ tetrahedron]", "O1": "1 Mo at 1.76 Å, 1 Tl at 2.81 Å (Mo–O–Tl 180°) and 3 Ba at 3.51 Å", "O2": "1 Mo at 1.77 Å, 1 Ba at 2.76 Å and 3 Tl (1 at 2.87 and 2 at 3.19 Å)"}, "shortest_distances_of_other_pairs_Å": {"Tl–Tl": 3.71, "Ba–Mo": 3.81, "Tl–Mo": 3.83}, "lowest_mixture_of_other_formulas": [{"formula": "Tl2MoO4", "space_group": "C2", "share_of_atoms": 0.538, "formation_energy_eV_per_atom": -1.676, "structure_is_from": "the Materials Project"}, {"formula": "BaMoO4", "space_group": "I4_1/a", "share_of_atoms": 0.462, "formation_energy_eV_per_atom": -2.761, "structure_is_from": "the Materials Project"}], "energy_above_that_mixture_meV_per_atom": 12}, "structure": {"cell": {"a": 6.061, "c": 22.039}, "sites": [["Tl", "6c", 0, 0, 0.1944], ["Ba", "3a", 0, 0, 0], ["Mo", "6c", 0, 0, 0.4018], ["O", "6c", 0, 0, 0.322], ["O", "18h", 0.1602, 0.8398, 0.5727]], "relaxed_in": "r²SCAN", "before_relaxation": {"source": "a calculated one from the Materials Cloud three-dimensional crystals database, as copied in the data set Massive Atomic Diversity", "space_group": "R-3m", "cell": {"a": 6.022, "c": 21.851}, "sites": [["Tl", "6c", 0, 0, 0.1941], ["Ba", "3a", 0, 0, 0], ["Mo", "6c", 0, 0, 0.402], ["O", "6c", 0, 0, 0.3213], ["O", "18h", 0.1616, 0.8384, 0.5723]]}}, "notes_on_the_results": {"notes": ["A learned potential took the relaxation's first steps, and DFT finished it. Its relaxation looked for no distortion of lower symmetry, except any that an order of spins or orbitals brings. A separate calculation of its harmonic phonons, in the same method, gave an imaginary mode. That may mean that the crystal would distort at 0 K. These values are for the structure as given.", "Through its 10 O, Tl shares faces with 3 Tl and 4 Ba, edges with 3 Mo, and corners with 6 Tl and 4 Mo. Through its 12 O, Ba shares faces with 8 Tl, and edges with 6 Ba and 6 Mo. Through its 4 O, Mo shares edges with 3 Tl and 3 Ba, and corners with 4 Tl.", "No moments survive from a start with parallel spins.", "The band gap is indirect, from the zone-boundary point k = (0.5, 0, 0.5) to a point near k = (0, 0.29, 0.6). The least direct gap lies at the zone-boundary point k = (0.5, 0, 0.5). Here k is in the reciprocal axes of the conventional cell."]}, "run_times": {"relaxation_and_ground_state": ["Our DFT code, r²SCAN single point, 2 runs (13 atoms): 7 s (36 k-points) and 14 s (49 k-points, spin-polarised) on 4 vCPUs (AMD EPYC).", "Our DFT code, r²SCAN relaxation (13 atoms, 49 k-points, 6 steps): 17 s on 4 vCPUs (AMD EPYC).", "Our DFT code, r²SCAN relaxation (13 atoms, 196 k-points, 2 steps): 9 s on 16 vCPUs (AMD EPYC).", "Our DFT code, r²SCAN single point with band energies, 2 runs (13 atoms, 49 k-points): 14 s (bands at 28 k-points) and 21 s (bands at 50 k-points) on 4 vCPUs (AMD EPYC).", "Our DFT code, r²SCAN+SOC single point with band energies (13 atoms, 36 k-points, bands at 10 k-points): 8 s on 16 vCPUs (AMD EPYC).", "Together these used 9.4 vCPU-minutes."]}}